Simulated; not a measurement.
{"formula": "K2Sn5Cl12", "space_group": "C2/m", "property": "relaxed structure and formation energy", "method": {"name": "r²SCAN+rVV10", "program": "dft"}, "notes": ["The values with spin–orbit coupling rest on a further run, with no atom moved. All the others leave it out.", "The hull is built from a list of measured and predicted phases of these elements, in the same method. Most of those were relaxed by a learned potential and then loosely by DFT, which in a few left the potential's cell as it was.", "A label such as Sn1 counts that element's sites, in the structure's order.", "The formation energy is relative to bcc K, grey Sn and Cl₂ molecules.", "The gap of a halide in r²SCAN+rVV10 is typically 25 to 35% too narrow, by our tests."], "caution": "Some of these results are doubtful; see the notes after them.", "values": {"formation_energy_eV_per_atom": -1.399, "energy_above_hull_meV_per_atom": 69, "cohesive_energy_eV_per_atom": 3.24, "band_gap_eV": 2.12, "gap_is_direct": true, "least_direct_gap_eV": 2.12, "density_g_per_cm3": 3.32, "volume_Å3_per_atom": 28.88, "magnetic_order": "none", "formation_energy_with_spin_orbit_eV_per_atom": -1.391, "band_gap_with_spin_orbit_eV": 2.08, "least_direct_gap_with_spin_orbit_eV": 2.08, "dimensions_of_bonding": 3, "is_polar": false, "nearest_neighbours_Å": {"Sn–Cl": 2.55, "K–Cl": 3.04}, "neighbours": {"K": "8 Cl at 3.04 to 3.44 Å", "Sn1": "6 Cl (4 at 2.80 and 2 at 2.91 Å) [SnCl₆ octahedron, angles 85 to 95°]", "Sn2": "6 Cl (3 at 2.55 to 2.59 and 3 at 3.23 to 3.28 Å) [SnCl₃ trigonal pyramid]", "Sn3": "5 Cl (1 at 2.55, 2 at 2.87 and 2 at 2.94 Å)", "Cl1": "2 Sn at 2.59 and 2.91 Å and 2 K at 3.05 Å", "Cl2": "2 Sn at 2.55 and 3.23 Å and 2 K at 3.09 Å", "Cl3": "2 Sn at 2.80 and 2.87 Å (150° apart) and 1 K at 3.44 Å", "Cl4": "3 Sn (1 at 2.55, 1 at 2.94 and 1 at 3.28 Å) and 1 K at 3.04 Å"}, "shortest_distances_of_other_pairs_Å": {"Sn–Sn": 3.95}, "lowest_mixture_of_other_formulas": [{"formula": "KSn2Cl5", "space_group": "I4/mcm", "share_of_atoms": 0.842, "formation_energy_eV_per_atom": -1.514, "structure_is_from": "the Materials Project"}, {"formula": "SnCl2", "space_group": "Pnma", "share_of_atoms": 0.158, "formation_energy_eV_per_atom": -1.218, "structure_is_from": "the Materials Project"}], "energy_above_that_mixture_meV_per_atom": 69}, "structure": {"cell": {"a": 15.578, "b": 9.256, "c": 8.127, "beta": 110.54}, "sites": [["K", "4g", 0, 0.2358, 0], ["Sn", "2c", 0, 0, 0.5], ["Sn", "4i", 0.2715, 0, 0.0791], ["Sn", "4i", 0.3356, 0, 0.5943], ["Cl", "4i", 0.1006, 0, 0.8766], ["Cl", "4i", 0.4928, 0, 0.2277], ["Cl", "8j", 0.119, 0.2044, 0.4431], ["Cl", "8j", 0.2007, 0.3228, 0.1373]], "relaxed_in": "r²SCAN+rVV10", "before_relaxation": {"source": "a calculated one from the Alexandria database", "space_group": "C2/m", "cell": {"a": 15.938, "b": 8.826, "c": 9.763, "beta": 111.05}, "sites": [["K", "4g", 0, 0.2322, 0], ["Sn", "2c", 0, 0, 0.5], ["Sn", "4i", 0.2602, 0, 0.0176], ["Sn", "4i", 0.3435, 0, 0.619], ["Cl", "4i", 0.0888, 0, 0.8393], ["Cl", "4i", 0.4923, 0, 0.2003], ["Cl", "8j", 0.1181, 0.2261, 0.4725], ["Cl", "8j", 0.203, 0.2977, 0.149]]}}, "notes_on_the_results": {"notes": ["DFT reaches this structure both by itself and after a learned potential has taken the relaxation's first steps. No distortion of lower symmetry was looked for, except any that an order of spins or orbitals brings, so the crystal may be unstable against one.", "The crystal's relaxation moved far from the starting structure.", "Through its 6 Cl, Sn1 shares corners with 6 Sn (Sn–Cl–Sn 136 to 150°). Through its 6 Cl, Sn2 shares edges with 3 Sn, and corners with 4 Sn (Sn–Cl–Sn 136 to 168°). Through its 5 Cl, Sn3 shares an edge with 1 Sn, and corners with 5 Sn (Sn–Cl–Sn 141 to 168°). That count leaves out K.", "Learned potentials relaxed some other structures of this formula and put them higher, and DFT didn't calculate them, so one may still be lower.", "No moments survive from a start with parallel spins.", "The band gap is direct, at the zone-boundary point k = (1, 0, 0). Here k is in the reciprocal axes of the conventional cell."], "on_the_method": {"known_error": "On compounds with a large volume per atom in our tests, it missed measured formation enthalpies by 0.06 eV per atom and volumes by 1.7% on average. Its competing phases and elements may have used any of our builds. Put on one zero, their energies agreed within 0.13 meV per atom in nine of ten, but about one magnetic run in fifty ended in another state."}}, "run_times": {"relaxation_and_ground_state": ["The learned potential PET-MAD, first guess at the structure, which DFT may not use (19 atoms): 13 s on 4 vCPUs (Intel Xeon).", "r²SCAN+rVV10 single point, 3 runs (19 atoms): from 11 s (24 k-points, spin-polarised) to 11 s (64 k-points) on 16 vCPUs (Intel Xeon), summing to 33 s.", "r²SCAN+rVV10 single point (19 atoms, 16 k-points): 13 s on 4 vCPUs (Intel Xeon).", "r²SCAN+rVV10 relaxation, 4 runs (19 atoms): from 7 s (16 k-points, 2 steps) to 18 s (24 k-points, 8 steps) on 16 vCPUs (Intel Xeon), summing to 50 s.", "r²SCAN+rVV10 single point with band energies, 3 runs (19 atoms, 24 k-points): from 7 s (bands at 30 k-points) to 34 s (bands at 66 k-points) on 16 vCPUs (Intel Xeon), summing to 53 s.", "r²SCAN+rVV10+SOC single point with band energies (19 atoms, 16 k-points, bands at 10 k-points): 27 s on 16 vCPUs (Intel Xeon).", "Together these used 45 vCPU-minutes."]}}